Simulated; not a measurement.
{"formula": "BeCl2", "space_group": "I4_1/acd", "property": "electric field gradients and quadrupole couplings", "method": {"name": "r²SCAN", "program": "dft", "known_error": "In our tests on 74 crystals, 83 quadrupole couplings of various elements lay typically 10% from the measured ones, and within 25% four times in five, though small ones can be far off."}, "notes": ["The gradients are for atoms at rest. Vzz is the tensor's principal value of largest size. A coupling is the size of eQVzz/h, for the isotope's tabulated quadrupole moment Q (Stone, IAEA, INDC(NDS)-0833, 2021). A site's number counts its element's sites in the structure's order.", "The remaining notes are on the crystal's structure and ground state.", "The gap of a halide in r²SCAN is typically 25 to 35% too narrow, by our tests."], "structure": {"origin_choice": 2, "cell": {"a": 10.841, "c": 18.035}, "sites": [["Be", "32g", 0.0844, 0.125, 0.311], ["Cl", "16d", 0, 0.25, 0.0061], ["Cl", "16e", 0.1809, 0, 0.25], ["Cl", "32g", 0.0394, 0.0356, 0.8755]], "relaxed_in": "r²SCAN", "starting_structure": "a measured one from the Crystallography Open Database"}, "values": {"sites": {"Be": {"Vzz_1e21_V_per_m2": -0.04, "asymmetry": 0.77, "isotope": "9Be", "quadrupole_coupling_size_MHz": 0.051, "highest_NQR_line_MHz": 0.028}, "Cl1": {"Vzz_1e21_V_per_m2": -11.2, "asymmetry": 0.78, "Vzz_axis": "at right angles to c", "isotope": "35Cl", "quadrupole_coupling_size_MHz": 22.1, "highest_NQR_line_MHz": 12.1}, "Cl2": {"Vzz_1e21_V_per_m2": 11.6, "asymmetry": 0.8, "Vzz_axis": "at 31° to its shortest bond (to Be)", "isotope": "35Cl", "quadrupole_coupling_size_MHz": 22.9, "highest_NQR_line_MHz": 12.6}, "Cl3": {"Vzz_1e21_V_per_m2": -11.1, "asymmetry": 0.77, "Vzz_axis": "at 89° to its shortest bond (to Be)", "isotope": "35Cl", "quadrupole_coupling_size_MHz": 22.0, "highest_NQR_line_MHz": 12.0}}}, "ground_state": {"method": "r²SCAN", "program": "dft", "energy_above_hull_meV_per_atom": 0, "magnetic_order": "none"}, "notes_on_the_results": {"notes": ["By Löwdin's projections, Cl1's p orbital along the axis of Vzz holds 1.90 electrons, and the two across it 1.70 each on average; Cl2's p orbital along the axis of Vzz holds 1.59 electrons, and the two across it 1.86 each on average; Cl3's p orbital along the axis of Vzz holds 1.90 electrons, and the two across it 1.70 each on average. These counts move charge from anions to cations, so they compare only between sites with like neighbours, and to about 0.03 electron. In our tests such counts followed large changes of a gradient, but not always those of about 10%."]}, "run_times": {"this_property": ["r²SCAN single point with electric field gradients (48 atoms, 36 k-points): 10 s on 16 vCPUs (Intel Xeon).", "r²SCAN single point (48 atoms, 36 k-points): 19 s on 16 vCPUs (AMD EPYC).", "Together these used 7.7 vCPU-minutes."]}}